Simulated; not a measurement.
{"formula": "BaSr2AlO4F", "space_group": "I4/mcm", "property": "point defect", "of": {"defect": "S on F's site"}, "method": {"name": "r²SCAN supercell at one k-point, searched from several starting structures in PBEsol, corrected for its size, and set against HSE06's band edges", "program": "VASP 6.6.1, with our DFT code for the band edges and the permittivity, and pydefect 0.10.1 for the correction", "known_error": "Twenty-four acceptors' levels were 0.26 eV from measured ones on average, and mostly too deep; formation energies were 0.5 eV off for Schottky and Frenkel pairs, nearly all in halides, and a like calculation of neutral oxygen vacancies was 0.8 eV off."}, "notes": ["Charges from +1 to −1 were calculated, in a supercell of 72 atoms whose images lie 9.8 Å apart. There, at one mean-value k-point, away from Γ, VASP relaxed seven defect structures with PBEsol, and then, with r²SCAN, the best at each charge that the defect held. A relaxation stops, often at its first step in the second functional, once it is predicted to gain under 4 meV more in the first or 8 meV in the second, and that gain is counted. One that runs out of steps may have up to 50 meV left. The size correction (after Kumagai and Oba) uses a static permittivity of 12.2 to 13.9 by axis.", "The remaining notes are on the crystal's structure and ground state.", "The gap in r²SCAN is typically 20 to 30% too narrow, by our tests."], "caution": "Some of these results are doubtful; see the notes after them.", "structure": {"cell": {"a": 6.901, "c": 11.206}, "sites": [["Ba", "4a", 0, 0, 0.25], ["Sr", "8h", 0.1688, 0.6688, 0], ["Al", "4b", 0, 0.5, 0.25], ["O", "16l", 0.1385, 0.6385, 0.3535], ["F", "4c", 0, 0, 0]], "relaxed_in": "r²SCAN", "starting_structure": "a calculated one from the Materials Cloud three-dimensional crystals database, as copied in the data set Massive Atomic Diversity"}, "values": {"host_band_gap_eV": 6.12, "stable_charges": [0, -1], "transition_levels": [{"charges": "0/-1", "above_valence_band_eV": 1.02, "below_conduction_band_eV": 5.09}], "formation_energy_with_fermi_level_at_valence_band_top_eV": {"0": 3.81, "-1": 4.84}, "formation_energy_with_fermi_level_in_mid_gap_eV": 1.78, "growth_for_these_energies": {"favours_the_defect": "most", "chemical_potentials_from_elements_at_0_K_eV": {"S": -1.44, "F": -4.99}, "in_equilibrium_with": ["solid BaS from the Materials Project", "solid SrO from the Materials Project", "solid Sr₁₀Al₆O₁₉ from the Materials Project", "solid BaSO₄ from the Materials Project"]}, "unpaired_electrons": {"0": 1, "-1": 0}, "capture_of_a_carrier": {"charge_before": 0, "captures": "electron", "zero_phonon_line_eV": 5.09, "relaxation_energy_eV": 0.76, "mean_phonon_energy_meV": 47, "huang_rhys_factor": 16.1, "classical_barrier_to_nonradiative_capture_eV": 6.17, "emission_peak_if_radiative_eV": 4.33, "emission_width_at_300_K_eV": 0.52}}, "ground_state": {"method": "r²SCAN", "program": "our DFT code", "energy_above_hull_meV_per_atom": 0, "magnetic_order": "none"}, "notes_on_the_results": {"notes": ["Aligned by the mean electrostatic potential, HSE06's valence-band top lies 0.78 eV below r²SCAN's, and its conduction-band bottom 0.18 eV above r²SCAN's, whose gap is 5.16 eV with the supercell's settings. Unless it is said below, a deep level stays put while those edges move, so its depth changes by that edge's shift.", "At a charge of −1, it has 4 Sr at 2.69 Å and 2 Ba at 2.87 Å, where F had 4 Sr at 2.57 Å and 2 Ba at 2.80 Å. At a charge of 0, with one unpaired electron and 51% of the atoms' spin on one S, it has 4 Sr at 2.72 Å, 2 Ba at 2.92 Å and 8 O at 3.13 to 3.27 Å, where F had 4 Sr at 2.57 Å, 2 Ba at 2.80 Å and 8 O at 3.14 Å.", "At a charge of 0 the defect can capture an electron from the conduction-band bottom, which frees 5.09 eV. The atoms then move, by 2.1 amu^½ Å in mass-weighted distance, and give 0.76 eV to phonons, so the emission peaks at 4.33 eV. Of that relaxation, 0.39 eV is the correction for the cell's size, mostly for the ions' polarisation beyond it. The motion and its forces are only those within the cell. By the forces that set off that motion, the phonons' mean energy is 47 meV, and so the Huang–Rhys factor is 16. That makes the band 0.45 eV wide at half its height in the cold, and 0.52 eV at 300 K. The two states' parabolas cross 6.2 eV up, which is the classical barrier to capture without light. Any error in HSE06's gap passes into these energies. Stiff modes rule the phonons' mean energy, so the Huang–Rhys factor is a lower bound. The electron is taken from its band's edge, though by this method it first traps itself in this crystal, by perhaps 0.17 eV, which would lower the zero-phonon line by as much. In our tests in GaN, this method's emission peaks were 0.15 to 0.9 eV too low.", "F₂ and O₂ are taken as no richer than at 1000 K and 1 bar, and all else is at 0 K. With the Fermi level less than 1.28 eV below the conduction-band bottom its energy is below zero, so it would form until it had pushed the Fermi level back.", "Only the nearest neighbours are listed, so longer bonds may be left out. HSE06 often makes so wide a gap too narrow, by a few tenths of an eV or, in the widest, by over 2 eV, so levels may lie further from one edge or both than is given, and one just inside the true gap may be missed. The edges' error also passes into the formation energies of charged states, and of those with a shallow or localised carrier."]}, "run_times": {"this_property": ["Our DFT code, r²SCAN single point (18 atoms, 32 k-points): 8 s on 4 vCPUs (AMD EPYC).", "Our DFT code, HSE06 single point with band energies (18 atoms, 3×3×3 k-mesh, bands at 2 k-points): 40 s on 16 vCPUs (AMD EPYC).", "Our DFT code, r²SCAN single point with band energies (18 atoms, 75 k-points, bands at 4 k-points): 9 s on 4 vCPUs (AMD EPYC).", "Our DFT code, r²SCAN DFPT Γ-point phonons, permittivity and Born charges with their ground state (18 atoms, 32 k-points, further k-points of its own for the field's response): 32 s on 16 vCPUs (AMD EPYC).", "pydefect, finite-size charge corrections, 9 runs: 2 to 3 s each on 4 vCPUs (AMD EPYC), summing to 25 s.", "Its runs, timed or not, include those on the perfect crystal, and any on an element, but not those behind its hull of competing phases."]}}